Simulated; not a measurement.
{"step": "Rh(EtCp)(cod)* + O* → Rh(cyclo[CCH2CH2CHCHCH2CH2CH])(EtCp)* + OH*", "abbreviations": {"EtCp": "ethylcyclopentadienyl, C7H9", "cod": "1,5-cyclooctadiene, C8H12"}, "face": "Rh(211)", "about": "Part of a network of reactions for the thermal atomic layer deposition of Rh on itself. The slab was cut from the crystal at rev-vdW-DF2's lattice (a = 3.811 Å), and is 8.4 Å thick, with its lowest 50% of atoms held. It has (111) terraces three atoms wide, between (100) steps. In rev-vdW-DF2's tests of this slab with Cl, CO and an adatom, a finer k-mesh than the energies' moved an energy of adsorption by up to 0.02 eV (1.3%), a wider cell (where the site was the same) by 0.006 eV (0.4%), and more held layers by 0.03 eV (1.7%), where the percentages are of those energies' mean size. The clean slab has no moment in rev-vdW-DF2, but r²SCAN+rVV10 has a magnetic state that is 2 meV an atom lower, which isn't used.", "method": "Plane-wave PAW DFT in our DFT code. rev-vdW-DF2 made the structures and vibrations, from starts that learned potentials proposed, and r²SCAN+rVV10, optB88-vdW and RPBE are single points on those structures. optB88-vdW is close kin to rev-vdW-DF2, so their agreement shows little, and RPBE has no dispersion, so it binds large fragments too weakly. A star marks what is adsorbed. Each fragment is alone in its cell on a clean face, where a film that grows is crowded and rough. Energies are electronic, with no zero-point energy unless they say so. The slab is Rh120, with its lowest 60 atoms held, in a cell of 1.78 nm² by 27.5 Å, with a dipole correction. Its k-mesh is 2×2 shifted for structures and 2×2 shifted for energies, which are extrapolated from a Gaussian smearing of 0.2 eV. Each energy had a search for lower electronic states. rev-vdW-DF2's also tested for a magnet, and the other methods have spin only where it found one. Wavenumbers are with the slab held still, so by the reduced mass the stretch of a bond to one of its atoms is too low, by up to about half where that atom is much the lighter. Reactants and products are each at their lowest found, and apart, from runs that aren't among those timed here. For a metal complex that any cycle doses, a whole silane, H2, O2, O3 and N2O, that is only among the forms in which it lands from the gas. Atoms count as bonded within 1.22 times the sum of their covalent radii plus 0.1 Å, and hollows of different stacking aren't told apart.", "search": "The learned potential PET-MAD began 18 scans and 40 guesses with the bonds half made, and refined the lowest, which it also tried at 24 other places. Another learned potential climbed from 32 copies of the lowest tops. A second search began from a low pose of Rh(EtCp)(cod)* that DFT had relaxed. DFT tried 5 of the lowest paths, and a lower one may exist. Moves between sites and conformers are taken to be faster than the step. One calculator jumped between all these structures, which is the likely cause of any warning on its trajectory's energy.", "known_errors": ["Against 15 barriers of small molecules on Ru, Rh, Ir and NiAl, derived from measurements (three are those of functionals that match molecular beams, one of them RPBE), the mean absolute error was 0.41 eV (46% of the mean size) in rev-vdW-DF2, 0.50 (55%) in r²SCAN+rVV10, 0.35 (39%) in optB88-vdW and 0.16 (18%) in RPBE. On average rev-vdW-DF2 put the 7 from the gas 0.56 eV (77%) too low, the 5 splittings on the surface 0.29 eV (31%) too low and the 3 recombinations 0.28 eV (22%) too high. In rev-vdW-DF2, 29 differences between them of over 0.2 eV (0.87 on average) were 58% off, and 86% had the right sign. So rev-vdW-DF2 missed our pass mark (0.2 eV and 25%, with differences under 50% off and 85% right in sign). RPBE met it. Trends between faces are barely tested. No measured case had a halogen, a precursor or a large ligand, or was on Mo or a silicide.", "In all 26 whole reactions that were checked against tabulated enthalpies (of metal halides, carbonyls and RuO₄), all four methods put the way from the gaseous precursor to the film too far uphill, by a mean 1.6 to 1.9 eV a molecule (47% to 57% of the mean size). Their spread doesn't show this error, and how it's shared among the steps is unknown.", "A random 162 steps were searched again on PET-MAD alone, about three times as hard and from another seed. In rev-vdW-DF2 its top was over 0.1 eV lower (about 14% of a typical barrier) in 24, and that much higher in 11. Only 10 of the lower ones were converged saddles that lead to the products, and those were at most 0.5 eV lower.", "As a test of the program alone, VASP made r²SCAN+rVV10 single points on the same structures for 1099 steps of smaller fragments without spin. Its barriers differed from our DFT code's by a mean 0.004 eV (0.6% of their mean size), and by at most 0.03."], "outcome": "The top is a saddle that was converged on DFT's forces, with a negative curvature along its mode. DFT relaxations from its two sides gave the structures before and after it. Those could stop at 0.05 eV/Å, so either may be a shelf and no true minimum.", "top_above_the_reactants_eV": {"rev-vdW-DF2": 0.8, "r²SCAN+rVV10": 0.83, "optB88-vdW": 0.87, "RPBE": 1.03, "range": "0.23 eV, 26% of their mean size (0.07 eV without RPBE)"}, "reaction_energy_eV": {"rev-vdW-DF2": -1.52, "r²SCAN+rVV10": -1.68, "optB88-vdW": -1.43, "RPBE": -1.63, "range": "0.25 eV, 16% of their mean size (0.25 eV without RPBE)", "signs": "agree"}, "rates": {"about": "By transition-state theory, at kT/h over the highest in free energy of the top and the two sides, with no tunnelling, diffusion or count of equivalent paths. Where two fragments meet, a constant is per site, and is to be multiplied by both coverages. The adsorbate's atoms vibrate harmonically on a rigid slab, with imaginary modes and those under 50 cm⁻¹ raised to that, which understates the entropy of what is loosely bound.", "°C": [200, 300, 400], "forward": {"rev-vdW-DF2_zero_point_change_to_the_top_eV": -0.18, "rev-vdW-DF2_prefactor_over_the_top_at_300_°C_per_s": "5.2e+12", "log10_rate_constant_per_s": {"rev-vdW-DF2": [6.1, 7.3, 8.2], "r²SCAN+rVV10": [5.7, 7.0, 7.9], "optB88-vdW": [5.4, 6.7, 7.7], "RPBE": [3.6, 5.3, 6.5], "range": [2.5, 2.0, 1.7], "range_without_RPBE": [0.7, 0.6, 0.5]}}, "backward": {"rev-vdW-DF2_zero_point_change_to_the_top_eV": -0.15, "rev-vdW-DF2_prefactor_over_the_top_at_300_°C_per_s": "5.7e+12", "log10_rate_constant_per_s": {"rev-vdW-DF2": [-10.4, -6.3, -3.4], "r²SCAN+rVV10": [-12.4, -8.0, -4.9], "optB88-vdW": [-10.1, -6.1, -3.2], "RPBE": [-14.0, -9.3, -6.0], "range": [3.9, 3.2, 2.8], "range_without_RPBE": [2.3, 1.9, 1.7]}}}, "in_rev-vdW-DF2": {"apart": {"Rh(EtCp)(cod)*": "Rh to 5 Rh; C to 1 Rh (×5)", "O*": "O to 2 Rh", "Rh(cyclo[CCH2CH2CHCHCH2CH2CH])(EtCp)*": "Rh to 5 Rh; C to 1 Rh (×4); C to 2 Rh (×2); H to 1 Rh (×2)", "OH*": "O to 2 Rh"}, "along_the_path": {"before": {"eV_against_the_top_on_the_structures_mesh": -0.86, "parting_C18–H19_Å": 1.11, "forming_H19–O38_Å": 2.96, "bonded": "Rh to 5 Rh; C to 1 Rh (×5); O to 2 Rh"}, "top": {"eV_against_the_top_on_the_structures_mesh": 0.0, "parting_C18–H19_Å": 1.37, "forming_H19–O38_Å": 1.43, "bonded": "Rh to 5 Rh; C to 1 Rh (×6); H to 1 Rh; O to 2 Rh"}, "after": {"eV_against_the_top_on_the_structures_mesh": -1.09, "parting_C18–H19_Å": 2.75, "forming_H19–O38_Å": 0.98, "bonded": "Rh to 5 Rh; C to 1 Rh (×6); O to 2 Rh"}}, "at_the_top": {"bonds_to_the_slab_Å": {"Rh1–Rh(s)": [2.63, 2.69, 2.73, 2.73, 2.75], "C9–Rh(s)": [2.05], "C10–Rh(s)": [2.2], "C12–Rh(s)": [2.13], "C16–Rh(s)": [2.21], "C18–Rh(s)": [2.16], "H19–Rh(s)": [1.96], "C30–Rh(s)": [2.14], "O38–Rh(s)": [1.97, 1.99]}, "own_bonds_Å": {"C2–C6": 1.54, "C6–C9": 1.52, "C9–C10": 1.49, "C10–C12": 1.48, "Rh1–C14": 2.17, "C12–C14": 1.5, "C9–C16": 1.48, "C14–C16": 1.49, "Rh1–C18": 2.51, "C18–H19": 1.37, "Rh1–C20": 2.21, "C18–C20": 1.43, "C20–C22": 1.52, "C22–C25": 1.54, "Rh1–C28": 2.18, "C25–C28": 1.52, "C28–C30": 1.46, "C30–C32": 1.51, "C18–C35": 1.52, "C32–C35": 1.55}, "bader_charge_e": -0.87, "bader_charges_e": {"Rh1": 0.26, "C2": 0.03, "C6": 0.05, "C9": -0.07, "C10": -0.1, "C12": -0.09, "C14": -0.08, "C16": -0.1, "C18": -0.27, "C20": -0.08, "C22": 0.04, "C25": 0.05, "C28": -0.08, "C30": -0.11, "C32": 0.03, "C35": 0.02, "O38": -0.82}, "work_function_eV": {"clean": 5.14, "with_it": 4.3}, "d_band_centre_of_the_bonded_atoms_when_clean_eV": -1.75, "largest_move_of_a_slab_atom_Å": 0.2, "wavenumbers_cm-1": "1314i 63 80 86 92 113 120 132 141 147 150 157 179 202 204 215 244 256 268 293 302 309 332 334 347 395 406 418 435 458 529 532 548 559 643 662 687 722 732 744 769 771 789 795 805 808 832 856 871 882 904 923 933 936 948 952 985 988 1007 1012 1015 1028 1036 1083 1087 1107 1129 1149 1168 1173 1187 1192 1195 1214 1240 1243 1258 1261 1277 1283 1293 1298 1304 1313 1349 1351 1365 1387 1400 1408 1434 1442 1446 1447 2752 2799 2840 2841 2871 2889 2894 2896 2921 2937 2939 2951 2954 2964 2985 2987 2996 3005 3011 3014", "structure_Å": "Rh1 0.00 0.00 0.89; C2 -1.59 4.71 3.89; H3 -2.11 5.29 4.66; H4 -0.64 5.21 3.66; H5 -1.36 3.72 4.30; C6 -2.47 4.59 2.63; H7 -2.66 5.60 2.22; H8 -3.45 4.16 2.90; C9 -1.81 3.73 1.55; C10 -0.52 4.21 0.98; H11 -0.25 5.26 1.20; C12 0.53 3.18 1.23; H13 1.40 3.51 1.82; C14 -0.17 1.97 1.78; H15 0.26 1.67 2.75; C16 -1.62 2.28 1.80; H17 -2.24 1.84 2.60; C18 1.71 -1.76 1.41; H19 3.08 -1.84 1.30; C20 1.65 -0.59 2.23; H21 2.42 0.17 2.01; C22 1.25 -0.70 3.69; H23 1.82 0.04 4.27; H24 1.56 -1.69 4.07; C25 -0.26 -0.48 3.90; H26 -0.64 -1.14 4.70; H27 -0.44 0.55 4.24; C28 -1.09 -0.70 2.64; H29 -2.03 -0.15 2.70; C30 -1.33 -2.05 2.13; H31 -2.38 -2.40 2.31; C32 -0.33 -3.13 2.49; H33 -0.75 -4.13 2.22; H34 -0.27 -3.16 3.60; C35 1.11 -3.07 1.90; H36 1.15 -3.80 1.06; H37 1.81 -3.48 2.65; O38 4.48 -1.68 1.48; Rh(s) -0.28 1.46 -1.40; Rh(s) 0.23 -1.19 -1.44; Rh(s) 2.13 0.61 -0.70; Rh(s) -2.41 1.08 0.12; Rh(s) -1.92 -1.71 0.10; Rh(s) -3.12 3.64 -0.02; Rh(s) -0.83 4.13 -1.20; Rh(s) 1.58 3.20 -0.62; Rh(s) 2.54 -2.03 -0.57; Rh(s) 4.56 -0.28 0.06; Rh(s) 5.05 -2.94 0.09"}}, "notes": ["Whatever has over nine atoms other than H is in a wider cell than the rest. Each energy is taken against its own cell's clean slab."], "doubts": ["Some of these results are doubtful; see the notes after them."], "notes_on_the_results": {"doubts": ["Rh(EtCp)(cod)* has a ring that lies on the slab, and holds its Rh by only one carbon, so it's well on the way to splitting.", "Rh(cyclo[CCH2CH2CHCHCH2CH2CH])(EtCp)* has a ring that lies on the slab, and holds its Rh by only one carbon, so it's well on the way to splitting."]}, "run_times": ["a search for a fragment's poses with the learned potential PET-MAD (157 atoms): 3,440 s on 16 vCPUs (AMD EPYC).", "a search for a step's saddles with the learned potential PET-MAD, 2 runs (158 atoms): 3,138 to 4,910 s each on 16 vCPUs (AMD EPYC).", "rev-vdW-DF2 search for a saddle and its ends in our DFT code, with the learned potential PET-MAD choosing the steps, 3 runs (158 atoms): 3,400 to 11,018 s each on 16 vCPUs (Intel Xeon).", "rev-vdW-DF2 relaxation of a slab in our DFT code (120 atoms): 124 s on 16 vCPUs (AMD EPYC).", "rev-vdW-DF2 single point on a slab in our DFT code, with a search for lower electronic states, 3 runs (120 to 158 atoms): 92 to 1,266 s each on 16 vCPUs (AMD EPYC, Intel Xeon).", "r²SCAN+rVV10 single point on a slab in our DFT code, with a search for lower electronic states, 2 runs (120 to 158 atoms): 231 to 1,289 s each on 16 vCPUs (AMD EPYC, Intel Xeon).", "optB88-vdW single point on a slab in our DFT code, with a search for lower electronic states, 2 runs (120 to 158 atoms): 129 to 150 s each on 16 vCPUs (AMD EPYC).", "RPBE single point on a slab in our DFT code, with a search for lower electronic states, 2 runs (120 to 158 atoms): 76 to 92 s each on 16 vCPUs (AMD EPYC).", "searches for saddles and their ends with a learned potential, and not DFT (158 atoms): 21 s on one shared H100.", "rev-vdW-DF2 force constants of an adsorbate by finite differences in our DFT code, 7 runs (158 atoms): 2,259 to 5,182 s each on 16 vCPUs (AMD EPYC, Intel Xeon)."]}